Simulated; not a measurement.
{"formula": "Ta6GaAl", "space_group": "R-3", "property": "electric field gradients and quadrupole couplings", "method": {"name": "r²SCAN", "program": "dft", "known_error": "In our tests on 74 crystals, 83 quadrupole couplings of various elements lay typically 10% from the measured ones, and within 25% four times in five, though small ones can be far off."}, "notes": ["The gradients are for atoms at rest. Vzz is the tensor's principal value of largest size. A coupling is the size of eQVzz/h, for the isotope's tabulated quadrupole moment Q (Stone, IAEA, INDC(NDS)-0833, 2021).", "Spin–orbit coupling is left out, which can move the gradients at and beside Ta. In our tests it moved some heavy elements' by next to nothing, and Bi's in Bi₂Se₃ by over half."], "caution": "Some of these results are doubtful; see the notes after them.", "structure": {"cell": {"a": 7.372, "c": 8.809}, "sites": [["Ta", "18f", 0.0059, 0.2582, 0.2451], ["Ga", "3a", 0, 0, 0], ["Al", "3b", 0, 0, 0.5]], "relaxed_in": "r²SCAN", "starting_structure": "a calculated one from the Alexandria database"}, "values": {"sites": {"Ta": {"Vzz_1e21_V_per_m2": 18.5, "asymmetry": 0.54, "isotope": "181Ta", "quadrupole_coupling_size_MHz": 1420, "highest_NQR_line_MHz": 295}, "Ga": {"Vzz_1e21_V_per_m2": -0.77, "asymmetry": 0.0, "isotope": "69Ga", "quadrupole_coupling_size_MHz": 3.17, "highest_NQR_line_MHz": 1.59}, "Al": {"Vzz_1e21_V_per_m2": 0.56, "asymmetry": 0.0, "Vzz_axis": "along c", "isotope": "27Al", "quadrupole_coupling_size_MHz": 1.98, "highest_NQR_line_MHz": 0.595}}}, "ground_state": {"method": "r²SCAN", "program": "dft", "energy_above_hull_meV_per_atom": 85, "magnetic_order": "none"}, "notes_on_the_results": {"notes": ["By Löwdin's projections, Al's p orbital along the axis of Vzz holds 0.84 electrons, and the two across it 0.86 each on average. These counts move charge from anions to cations, so they compare only between sites with like neighbours, and to about 0.03 electron. In our tests an imbalance of under 0.2 electron followed the gradient poorly.", "At Ta and Ga, a coarser mesh of k-points may change the gradient by up to a quarter, or by 0.04 × 10²¹ V/m² where it is small."]}, "run_times": {"this_property": ["r²SCAN single point with electric field gradients, 2 runs (8 atoms): 8 s (1,458 k-points) and 17 s (3,024 k-points) on 16 vCPUs (AMD EPYC).", "r²SCAN single point (8 atoms, 686 k-points): 24 s on 4 vCPUs (AMD EPYC).", "Together these used 8.3 vCPU-minutes."]}}